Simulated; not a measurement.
{"formula": "BSeF", "space_group": "C2/m", "property": "band gap", "method": {"name": "HSE06, without phonons or spin–orbit coupling, but for the values that name the coupling", "program": "dft", "known_error": "In our tests on 150 semiconductors to which it gave 1 to 4 eV, HSE06 missed the measured gap by 0.3 eV on average, and was up to about 1 eV too narrow in ionic ones."}, "notes": ["Coordinates of k are in the reciprocal axes of the conventional cell."], "values": {"band_gap_eV": 2.84, "gap_type": "indirect", "valence_top_at": "Γ", "conduction_bottom_at": "zone-boundary point k = (1, 0, −0.5)", "least_direct_gap_eV": 3.06, "least_direct_gap_at": "zone-boundary point k = (1, 0, −0.5)", "band_gap_with_spin_orbit_eV": 2.81}, "structure": {"cell": {"a": 11.81, "b": 3.273, "c": 5.052, "beta": 90.97}, "sites": [["B", "4i", 0.1597, 0, 0.4457], ["Se", "4i", 0.3286, 0, 0.2943], ["F", "4i", 0.074, 0, 0.2697]], "relaxed_in": "r²SCAN+rVV10", "starting_structure": "a calculated one from the Alexandria database"}, "ground_state": {"method": "r²SCAN+rVV10", "program": "dft", "energy_above_hull_meV_per_atom": 88, "band_gap_eV": 2.19, "magnetic_order": "none"}, "notes_on_the_results": {"notes": ["The gap with spin–orbit coupling is HSE06's, less the 0.03 eV that the coupling takes from the gap in r²SCAN on this structure.", "The remaining notes are on the crystal's structure and ground state.", "The crystal's relaxation began in space group P-1 with 6 atoms in the primitive cell, and ended within 0.03 Å of the higher symmetry of space group C2/m."]}, "run_times": {"this_property": ["HSE06 single point with band energies (6 atoms, 108 k-points, bands at 7 k-points): 11 s on 16 vCPUs (AMD EPYC).", "r²SCAN single point, 2 runs (6 atoms): 4 s (90 k-points) and 13 s (384 k-points) on 4 vCPUs (AMD EPYC).", "r²SCAN single point with band energies, 2 runs (6 atoms, 90 k-points): 6 s (bands at 45 k-points) and 12 s (bands at 298 k-points) on 4 vCPUs.", "r²SCAN+SOC single point with band energies (6 atoms, 90 k-points, with a search for the band edges over many further k-points): 4 s on 16 vCPUs (AMD EPYC).", "Together these used 6.3 vCPU-minutes.", "Of these, the runs added for a study of the band edges with spin–orbit coupling (methods run: r²SCAN, r²SCAN+SOC) used 3.4 vCPU-minutes.", "A calculation may also rest on runs that weren't added for it."]}}